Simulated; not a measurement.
{"formula": "CaLa2Pt4Ga3", "space_group": "P-4m2", "property": "optical response and colour of a metal", "method": {"name": "r²SCAN", "program": "dft", "known_error": "In our tests on 21 metals, its reflectance near 633 nm missed the measured one by 4 percentage points in the median, but by 19 to 28 in copper, TiN and AuAl₂, and in an earlier test by 38 in VN."}, "notes": ["The spectrum is that of independent particles, without local fields or spin–orbit coupling. The free electrons' damping isn't calculated, but taken as 0.1 eV. The transitions between bands are smeared by 0.1 eV, and their lifetimes, which would smooth peaks and dips, are left out.", "A reflectance is a flat surface's at normal incidence, and the colour is that of its mirror reflection in daylight. They and ε are means over polarisations. The film is free-standing and has that mean ε, and the sunlight is AM1.5G. The sphere is far smaller than the wavelength, and a value for a range is a mean over photon energy. The dip is the lowest clear local minimum from 390 to 750 nm, and its place is only rough.", "r²SCAN misplaces the f levels of La, so the transitions from or to them are unreliable.", "The lowest plasmon is taken as the first energy at which ε₁ rises through zero with an ε₂ under 2, or under 5 if that zero is sharp. The strongest peak of energy loss can lie far higher. Over 8 eV ε₁ often grazes zero, so the plasmon can be many eV wide, and another zero could have counted. Its energy hasn't been tested against measurement."], "values": {"unscreened_plasma_energy_of_free_electrons_eV": 3.84, "least_unscreened_plasma_energy_over_polarisations_eV": 2.92, "polarisation_of_plasmon_and_onset": "across c", "lowest_plasmon_eV": 12.54, "interband_onset_eV": null, "reflectance_percent": {"450 nm": 41, "550 nm": 44, "633 nm": 46, "650 nm": 47}, "permittivity_at_633_nm": {"ε1": -0.39, "ε2": 12}, "dip_in_reflectance": {"wavelength_nm": 410, "reflectance_percent": 37}, "interband_ε2": {"0.5 eV": 85, "0.75 eV": 40, "1 eV": 32, "1.25 eV": 22, "1.5 eV": 13, "2 eV": 12, "3 eV": 9.6, "5 eV": 7.6}, "plasmonic_quality_−ε1/ε2_at_633_nm": 0.03, "colour_CIELAB": {"L*": 72, "a*": -2, "b*": 4, "C*": 4}, "sunlight_absorbed_by_an_opaque_piece_percent": 44, "daylight_through_a_10_nm_film_percent": 35, "width_of_hyperbolic_range_eV": 0.0, "absorption_of_a_small_sphere_in_water_um2_per_um3": {"400 to 700 nm": 20, "700 to 1350 nm": 7.8}, "mean_interband_ε2_from_800_to_2500_nm": 35}, "structure": {"cell": {"a": 4.293, "c": 11.316}, "sites": [["Ca", "1a", 0, 0, 0], ["La", "2g", 0, 0.5, 0.2697], ["Pt", "1c", 0.5, 0.5, 0.5], ["Pt", "1d", 0, 0, 0.5], ["Pt", "2g", 0, 0.5, 0.8407], ["Ga", "1b", 0.5, 0.5, 0], ["Ga", "2g", 0, 0.5, 0.6185]], "relaxed_in": "r²SCAN", "starting_structure": "a calculated one from the Alexandria database"}, "ground_state": {"method": "r²SCAN", "program": "dft", "energy_above_hull_meV_per_atom": 91, "magnetic_order": "none"}, "notes_on_the_results": {"notes": ["The free electrons' plasma energy is 3.84 eV (4.2 across c and 2.9 along c). The plasmon is given for light polarised across c, where the crystal conducts best. That polarisation's ε₁ first rises through zero at 1.82 eV, but with an ε₂ of 12 that is too damped to count as a plasmon. The lowest zero that is sharp, or has little loss, is the plasmon at 12.54 eV.", "For light polarised across c, the ε₂ of the transitions between bands is already over 1 at 0.3 eV, the lowest energy that is looked at, so no onset is given. A clear window, in which it stays under 1 just above the plasmon, is looked for only where the plasmon lies under 5 eV.", "At 633 nm, by axis, ε is 0.51 + 12i across c and −2.2 + 11i along c. Depending on the polarisation, it reflects 45% across c and 48% along c, a contrast of 3 points.", "The absorption of a small sphere of it in water has no strong, clear peak between 0.5 and 5 eV, but rises to 61 μm² per μm³ by 5 eV. The sphere's plasmon needs ε₁ near −3.5 and a small ε₂.", "From 1.82 eV to 2.13 eV, ε₁ is negative for one polarisation and positive for another, and that is the widest of several such stretches. But to count as hyperbolic it has to be larger in size than ε₂ in both, and no such range is 0.05 eV wide. Within that stretch it comes nearest at 2.06 eV, where ε is 0.84 + 12i across c and −0.77 + 11i along c."]}, "run_times": {"this_property": ["r²SCAN single point with independent-particle optics (10 atoms, 294 k-points, 147-point k-mesh for the optics, 185 bands, k·p interpolation between the k-points): 2.5 min on 4 vCPUs (Intel Xeon)."]}}